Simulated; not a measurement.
{"formula": "ScHBrCl", "space_group": "P6_3mc", "property": "band gap", "method": {"name": "HSE06, without phonons or spin–orbit coupling, but for the values that name the coupling", "program": "dft", "known_error": "In our tests on 150 semiconductors to which it gave 1 to 4 eV, HSE06 missed the measured gap by 0.3 eV on average, and was up to about 1 eV too narrow in ionic ones."}, "notes": ["HSE06's band edges were sought on its k-mesh, at points where the ground state's bands lie at or near their edges, and where its own levels pointed to a narrower gap. So a place that symmetry doesn't fix is usually taken from those bands, and is only rough.", "In our tests on 16 gaps under 4 eV, HSE06 with the coupling was 0.2 eV narrower than measured on average, and it can be 1 eV narrower in an ionic crystal.", "Coordinates of k are in the reciprocal axes of the conventional cell."], "values": {"band_gap_eV": 3.85, "gap_type": "indirect", "valence_top_at": "Γ", "conduction_bottom_at": "near k = (0.13, 0.08, 0)", "least_direct_gap_eV": 3.95, "least_direct_gap_at": "near k = (0.06, 0.01, 0)", "band_gap_with_spin_orbit_eV": 3.79}, "structure": {"cell": {"a": 3.528, "c": 13.355}, "sites": [["Sc", "2a", 0, 0, 0], ["H", "2b", "1/3", "2/3", 0.0021], ["Br", "2b", "1/3", "2/3", 0.6391], ["Cl", "2b", "1/3", "2/3", 0.3748]], "relaxed_in": "r²SCAN+rVV10", "starting_structure": "a calculated one from the Open Quantum Materials Database"}, "ground_state": {"method": "r²SCAN+rVV10", "program": "dft", "energy_above_hull_meV_per_atom": 4, "band_gap_eV": 3.11, "magnetic_order": "none"}, "notes_on_the_results": {"notes": ["The gap with spin–orbit coupling is HSE06's, less the 0.06 eV that the coupling takes from the gap in r²SCAN on this structure."]}, "run_times": {"this_property": ["HSE06 single point with band energies (8 atoms, 54 k-points, bands at 2 k-points): 12 s on 16 vCPUs (AMD EPYC).", "r²SCAN single point, 2 runs (8 atoms): 5 s (98 k-points) and 8 s (363 k-points) on 4 vCPUs (Intel Xeon).", "r²SCAN single point with band energies, 2 runs (8 atoms, 98 k-points): 8 s (bands at 14 k-points) and 11 s (bands at 53 k-points) on 4 vCPUs (Intel Xeon).", "r²SCAN+SOC single point with band energies (8 atoms, 98 k-points, with a search for the band edges over many further k-points): 9 s on 16 vCPUs (AMD EPYC).", "Together these used 7.7 vCPU-minutes.", "Of these, the runs added for a study of the band edges with spin–orbit coupling (methods run: r²SCAN, r²SCAN+SOC) used 4.5 vCPU-minutes.", "A calculation may also rest on runs that weren't added for it."]}}